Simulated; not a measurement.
{"formula": "SrRuPF", "space_group": "P4/nmm", "property": "orbital make-up of the electronic states", "method": {"name": "r²SCAN, with Löwdin's projections of the states", "program": "our DFT code", "known_error": "In our tests on 61 crystals, our DFT code and VASP agreed within 0.05 eV on a centre and 1 point on a share nine times in ten, but another choice of orbitals often changes a share by 10 to 60% of itself, and typically moves a centre by 0.1 eV, or by 0.3 for an early metal's d and 0.7 for a metal's p."}, "notes": ["Our DFT code projects the states on free atoms' orbitals, made orthogonal by Löwdin's method, and our own script averages over energy, so counts and shares are approximate.", "A shell's centre is the mean energy of the middle 80% of its filled states, over all its element's atoms, and its marks are the means around their 10% and 90% points. Its count includes its share of the bonds, so a formally empty shell has one too.", "What a shell has below the lowest energy that is counted, as in the 2s bands of N, O and F, is left out, so its count can be short.", "Energies are from the Fermi level, and states are counted down to −12 eV. A shell may have gaps between its marks, so its centre is a mean and needn't be a level. Weight in a distant band can pull a mark far out, and the centre too.", "Densities of states are of both spins, and are converged to about 5%, except beside narrow peaks and in dips. Those at the Fermi level are averaged over about 0.1 eV, so beside a steep edge they take in its tail.", "The rest of the states lies in shells that aren't named, such as most elements' outer s, or in no orbital, as between the atoms. Most metals' empty p shells aren't projected on, so their neighbours' counts and shares take in part of that weight.", "The empty d shell of Sr is projected on for the shares, and not for the counts.", "The d shell of Sr is wide enough to take in part of the neighbours' states, so its weight at the Fermi level can be too high."], "structure": {"origin_choice": 2, "cell": {"a": 4.027, "c": 8.62}, "sites": [["Sr", "2c", 0.25, 0.25, 0.3354], ["Ru", "2a", 0.75, 0.25, 0], ["P", "2c", 0.25, 0.25, 0.8648], ["F", "2b", 0.75, 0.25, 0.5]], "relaxed_in": "r²SCAN", "starting_structure": "a calculated one from the Alexandria database"}, "values": {"filled_shells": {"Ru 4d": {"electrons_per_atom": 7.6, "centre_eV": -2.69, "lower_mark_eV": -5.7, "upper_mark_eV": -0.7}, "P 3p": {"electrons_per_atom": 3.7, "centre_eV": -4.07, "lower_mark_eV": -5.7, "upper_mark_eV": -1.3}, "F 2p": {"electrons_per_atom": 5.8, "centre_eV": -6.47, "lower_mark_eV": -7.0, "upper_mark_eV": -5.8}}, "states_at_the_fermi_level_per_eV_per_atom": 0.24, "mean_states_per_eV_per_atom_in_ranges_from_the_fermi_level": {"−1.5 to 0 eV": 0.54, "−0.3 to 0 eV": 0.36, "0 to 0.3 eV": 0.16, "0 to 1.5 eV": 0.15}, "shares_at_the_fermi_level_percent": {"Ru 4d": 56, "P 3p": 21, "Sr 4d": 11, "F 2p": 1, "the rest": 10}, "states_at_the_fermi_level_per_eV_per_atom_of_its_element": {"Sr 4d": 0.11, "Ru 4d": 0.54, "P 3p": 0.2, "F 2p": 0.007}}, "ground_state": {"method": "r²SCAN", "program": "our DFT code", "energy_above_hull_meV_per_atom": 0, "magnetic_order": "none"}, "notes_on_the_results": {"notes": ["Within 1.5 eV of the Fermi level the density of states, per eV and atom and averaged over about 0.1 eV, is highest (0.83) at −1.10 eV. It stays above half of that from −1.88 to −0.63 eV, which reaches beyond those 1.5 eV. Within 1.5 eV of the Fermi level it is lowest (0.11) at +0.50 eV."]}, "run_times": {"this_property": ["Our DFT code, r²SCAN single point with density of states, 2 runs (8 atoms, 324 k-points, 2,048-point k-mesh for the density of states): 12 to 13 s each on 16 vCPUs (AMD EPYC).", "Of these, the runs added for the analysis of the shells (methods run: r²SCAN) used 3.2 vCPU-minutes.", "Of these, the runs added for the analysis of the Fermi level (methods run: r²SCAN) used 3.5 vCPU-minutes.", "A calculation may also rest on runs that weren't added for it."]}}